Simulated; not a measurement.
{"formula": "Co5Zn2SiB2", "space_group": "P4/mbm", "property": "orbital make-up of the electronic states", "method": {"name": "r²SCAN, with Löwdin's projections of the states", "program": "our DFT code", "known_error": "In our tests on 61 crystals, our DFT code and VASP agreed within 0.05 eV on a centre and 1 point on a share nine times in ten, but another choice of orbitals often changes a share by 10 to 60% of itself, and typically moves a centre by 0.1 eV, or by 0.3 for an early metal's d and 0.7 for a metal's p."}, "notes": ["Our DFT code projects the states on free atoms' orbitals, made orthogonal by Löwdin's method, and our own script averages over energy, so counts and shares are approximate.", "A shell's centre is the mean energy of the middle 80% of its filled states, over all its element's atoms, and its marks are the means around their 10% and 90% points. Its count includes its share of the bonds, so a formally empty shell has one too.", "In our tests against measurement (in arXiv:1505.05245 and arXiv:2007.11150), r²SCAN put the d states of Zn and Cd 1.6 to 3.2 eV too high.", "Energies are from the Fermi level, and states are counted down to −12 eV, or −17 for Zn 3d, Si 3p and B 2p. A shell may have gaps between its marks, so its centre is a mean and needn't be a level. Weight in a distant band can pull a mark far out, and the centre too.", "Densities of states are of both spins, and are converged to about 5%, except beside narrow peaks and in dips. Those at the Fermi level are averaged over about 0.1 eV, so beside a steep edge they take in its tail.", "The rest of the states lies in shells that aren't named, such as most elements' outer s, or in no orbital, as between the atoms. Most metals' empty p shells aren't projected on, so their neighbours' counts and shares take in part of that weight.", "The remaining notes are on the crystal's structure and ground state.", "r²SCAN puts the magnetic metals Cr, Fe and Co too low in energy beside many of their compounds, so one that has been made can seem unstable, most of all where that element is among its competing phases."], "structure": {"cell": {"a": 8.584, "c": 2.656}, "sites": [["Co", "2c", 0, 0.5, 0.5], ["Co", "8j", 0.0706, 0.2111, 0.5], ["Zn", "4g", 0.1755, 0.6755, 0], ["Si", "2a", 0, 0, 0], ["B", "4g", 0.3755, 0.8755, 0]], "relaxed_in": "r²SCAN", "starting_structure": "a calculated one from the Alexandria database"}, "values": {"filled_shells": {"Co 3d": {"electrons_per_atom": 8.0, "centre_eV": -2.11, "lower_mark_eV": -4.8, "upper_mark_eV": -0.8}, "Zn 3d": {"electrons_per_atom": 10.0, "centre_eV": -7.48, "lower_mark_eV": -8.0, "upper_mark_eV": -6.6}, "Si 3p": {"electrons_per_atom": 3.1, "centre_eV": -4.98, "lower_mark_eV": -8.9, "upper_mark_eV": -2.2}, "B 2p": {"electrons_per_atom": 2.8, "centre_eV": -4.97, "lower_mark_eV": -8.3, "upper_mark_eV": -2.1}}, "states_at_the_fermi_level_per_eV_per_atom": 0.23, "mean_states_per_eV_per_atom_in_ranges_from_the_fermi_level": {"−1.5 to 0 eV": 1.15, "−0.3 to 0 eV": 0.25, "0 to 0.3 eV": 0.29, "0 to 1.5 eV": 0.43}, "shares_at_the_fermi_level_percent": {"Co 3d": 80, "B 2p": 5, "Si 3p": 3, "Zn 3d": 1, "the rest": 11}, "states_at_the_fermi_level_per_eV_per_atom_of_its_element": {"Co 3d": 0.37, "Zn 3d": 0.008, "Si 3p": 0.066, "B 2p": 0.06}}, "ground_state": {"method": "r²SCAN", "program": "our DFT code", "energy_above_hull_meV_per_atom": 31, "magnetic_order": "none"}, "notes_on_the_results": {"notes": ["Within 1.5 eV of the Fermi level the density of states, per eV and atom and averaged over about 0.1 eV, is highest (1.82) at −0.90 eV. It stays above half of that from −2.03 to −0.58 eV, which reaches beyond those 1.5 eV. Within 1.5 eV of the Fermi level it is lowest (0.23) at −0.05 eV."]}, "run_times": {"this_property": ["Our DFT code, r²SCAN single point with density of states (20 atoms, 208 k-points, 1,600-point k-mesh for the density of states): 36 s on 16 vCPUs (Intel Xeon)."]}}